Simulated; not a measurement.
{"material": "amorphous Nb₀.₉Mg₀.₁O₁.₄₃N₀.₆₁ on GaN", "family": "amorphous insulators on GaN and silicon carbide", "design": {"channel": "GaN", "host": "Nb", "guest": "Mg", "share": 0.1, "nitrogen": 0.3}, "what": "one cell of amorphous Nb₀.₉Mg₀.₁O₁.₄₃N₀.₆₁", "formula": "Mg3Nb31N21O49", "method": "Quenched from the melt with the learned potential PET-MAD, which also gave the vibrations, and relaxed with its cell in r²SCAN (our DFT code). The gap with vibrations is from one snapshot, so its difference from the gap at rest is noisy. A gap is at Γ. It passes over one filled level for every 20 anions, and up to as many empty ones that are spread over fewer than ten atoms. The optical permittivity is from r²SCAN in VASP.", "check_against_measurements": {"summary": "Barriers for holes were compared with 18 photoemission values from three groups, mostly of simple oxides on GaN. A change of insulator within one group's values was 0.63 eV off, against 1.03 eV for predicting no change, but among the metal oxides alone it was hardly better than predicting no change. Barriers for electrons failed the same check (1.6 eV off, no better than no change), and oxynitrides, the interface's own dipole and the other properties are unchecked.", "properties": {"barrier for holes": {"bar": "missed, with an error in a change of 0.63 eV, where 0.5 was allowed and predicting no change gives 1.03", "least_change_taken_as_resolved": "0.65 eV"}}, "failed": {"barrier for electrons": "an error in a change of 1.63 eV, against a bar of 0.50 and 1.60 for predicting no change"}}, "known_limit": "Against 12 measured cases on GaN and SiC, ten of this method's conduction edges were within about 0.8 eV, as often high as low. MgO's was about 3 eV too low, and that of an oxide of Al and Ti 1.5 eV too high. So a change in the barrier for electrons between insulators was no better than predicting none.", "caveats": ["By our own rule, a cell is partly crystallised if its cations' strongest Bragg peak is over half a perfect crystal's. Glassy ones have 0.15 to 0.4 of it, and some lie between.", "The hybrid's gaps of these glasses can miss those of real films by about 2 eV either way. Silica's is 9.9 eV against a measured 8.9 (Afanas'ev and Stesmans, 2000), and MgO's barriers on GaN are 2.3 eV for holes and 0.1 for electrons, against a measured 1.2 and 2.8 (Supardan and colleagues, 2019)."], "quench_ps": 14.4, "partly_crystallised": false, "gap_ev": {"r2scan": 2.587, "hse06": 3.374, "dielectric_dependent_pbe0": 3.563, "dielectric_dependent_pbe0_with_vibrations": 3.187}, "cations": {"Mg": {"anions_around": 4.667, "median_bond_angstrom": 2.048}, "Nb": {"anions_around": 5.613, "median_bond_angstrom": 2.001}}, "largest_force_left_ev_angstrom": 0.046, "structure_from_learned_potential": {"lattice_angstrom": [[11.567, 0.0, 0.0], [0.0, 11.567, 0.0], [0.0, 0.0, 11.567]], "sites_fractional": [["Mg", 0.8122, 0.4764, 0.8033], ["Nb", 0.1387, 0.993, 0.7826], ["O", 0.3262, 0.6006, 0.3948], ["O", 0.7502, 0.3774, 0.2181], ["O", 0.5646, 0.7548, 0.8272], ["O", 0.4137, 0.5734, 0.6103], ["N", 0.3493, 0.3132, 0.6019], ["Nb", 0.5572, 0.6319, 0.7192], ["O", 0.5505, 0.4796, 0.1535], ["O", 0.2197, 0.0907, 0.6281], ["Mg", 0.8403, 0.3468, 0.0789], ["O", 0.8151, 0.5771, 0.4591], ["O", 0.1582, 0.8719, 0.5126], ["Nb", 0.3436, 0.182, 0.6974], ["Nb", 0.0662, 0.6523, 0.8703], ["Nb", 0.9889, 0.2934, 0.3566], ["O", 0.8286, 0.7771, 0.0284], ["O", 0.0018, 0.9884, 0.3787], ["O", 0.6671, 0.1672, 0.4773], ["N", 0.8659, 0.341, 0.4434], ["O", 0.9086, 0.0281, 0.0452], ["Nb", 0.7935, 0.6068, 0.0117], ["Nb", 0.6531, 0.158, 0.6508], ["N", 0.6278, 0.068, 0.0121], ["Nb", 0.7227, 0.2534, 0.3532], ["O", 0.9085, 0.5138, 0.1035], ["N", 0.7462, 0.6357, 0.1928], ["Nb", 0.9379, 0.0396, 0.2319], ["O", 0.3608, 0.2557, 0.8457], ["O", 0.42, 0.8225, 0.3991], ["O", 0.4211, 0.6748, 0.0804], ["N", 0.6161, 0.8405, 0.1242], ["O", 0.0087, 0.3266, 0.1745], ["O", 0.2313, 0.8994, 0.1475], ["Nb", 0.4608, 0.6787, 0.4614], ["O", 0.0069, 0.6745, 0.2963], ["Nb", 0.3193, 0.912, 0.3], ["Nb", 0.2476, 0.3605, 0.9317], ["O", 0.571, 0.6162, 0.3697], ["O", 0.6806, 0.3192, 0.6389], ["N", 0.5687, 0.3031, 0.9557], ["N", 0.0193, 0.9906, 0.6445], ["Nb", 0.9029, 0.7075, 0.4431], ["Nb", 0.5504, 0.4679, 0.9751], ["O", 0.9597, 0.8628, 0.1798], ["N", 0.4991, 0.1268, 0.7063], ["O", 0.2136, 0.8622, 0.7188], ["Nb", 0.8686, 0.9273, 0.6863], ["O", 0.4056, 0.112, 0.0177], ["O", 0.6271, 0.1678, 0.2458], ["N", 0.0704, 0.7379, 0.0234], ["O", 0.4931, 0.5133, 0.8267], ["O", 0.1233, 0.6376, 0.7095], ["Nb", 0.7702, 0.4432, 0.5675], ["O", 0.6941, 0.1582, 0.8111], ["Nb", 0.2824, 0.5891, 0.0437], ["Nb", 0.0563, 0.481, 0.1499], ["O", 0.0784, 0.1954, 0.4478], ["N", 0.6324, 0.6237, 0.9797], ["N", 0.8526, 0.9445, 0.846], ["Nb", 0.0405, 0.1493, 0.9889], ["N", 0.3676, 0.444, 0.0096], ["N", 0.6927, 0.5558, 0.683], ["Nb", 0.1025, 0.774, 0.1829], ["O", 0.2083, 0.7771, 0.3204], ["N", 0.1836, 0.6034, 0.1891], ["O", 0.8992, 0.2305, 0.9744], ["O", 0.0672, 0.1021, 0.1682], ["O", 0.5487, 0.7364, 0.5851], ["Nb", 0.9659, 0.8796, 0.9635], ["Nb", 0.3052, 0.9877, 0.9991], ["Nb", 0.5303, 0.1642, 0.9024], ["O", 0.1878, 0.485, 0.5187], ["O", 0.0686, 0.1544, 0.83], ["N", 0.113, 0.9793, 0.957], ["O", 0.8906, 0.4282, 0.6619], ["O", 0.7436, 0.4416, 0.9608], ["N", 0.1347, 0.4744, 0.0013], ["N", 0.4031, 0.8749, 0.9589], ["O", 0.8059, 0.8011, 0.3557], ["O", 0.2487, 0.6514, 0.9044], ["N", 0.9078, 0.7827, 0.5948], ["Nb", 0.1127, 0.0285, 0.4968], ["Nb", 0.0865, 0.7818, 0.6376], ["Mg", 0.7896, 0.0914, 0.9345], ["Nb", 0.5289, 0.7694, 0.9982], ["N", 0.8715, 0.1805, 0.2895], ["O", 0.2886, 0.0471, 0.835], ["O", 0.4443, 0.9828, 0.2206], ["O", 0.7614, 0.9802, 0.2182], ["N", 0.0258, 0.8121, 0.812], ["O", 0.6518, 0.4036, 0.4076], ["Nb", 0.605, 0.0239, 0.1623], ["Nb", 0.2892, 0.4587, 0.6347], ["N", 0.9103, 0.599, 0.8824], ["O", 0.181, 0.2365, 0.0164], ["Nb", 0.7687, 0.8013, 0.1876], ["O", 0.0852, 0.4518, 0.3275], ["Nb", 0.658, 0.5073, 0.2642], ["Nb", 0.1649, 0.5957, 0.3777], ["O", 0.2155, 0.4214, 0.7784], ["O", 0.0714, 0.6706, 0.4939], ["O", 0.7505, 0.0206, 0.6263], ["O", 0.2525, 0.0268, 0.383]]}, "structure_after_r2scan": {"lattice_angstrom": [[11.413, -0.172, 0.151], [-0.172, 11.882, 0.111], [0.151, 0.111, 11.436]], "sites_fractional": [["Mg", 0.8182, 0.4823, 0.798], ["Nb", 0.1378, 0.9954, 0.7796], ["O", 0.3229, 0.6057, 0.4001], ["O", 0.7441, 0.3718, 0.2143], ["O", 0.5664, 0.7545, 0.8228], ["O", 0.4167, 0.5738, 0.6114], ["N", 0.3441, 0.3178, 0.606], ["Nb", 0.5606, 0.6283, 0.7196], ["O", 0.5502, 0.4767, 0.1558], ["O", 0.2223, 0.0926, 0.6246], ["Mg", 0.8395, 0.3482, 0.0717], ["O", 0.8099, 0.5752, 0.4541], ["O", 0.1651, 0.8774, 0.5055], ["Nb", 0.3431, 0.1852, 0.7], ["Nb", 0.0702, 0.6699, 0.8646], ["Nb", 0.9874, 0.2907, 0.3569], ["O", 0.8307, 0.7738, 0.0233], ["O", 0.0014, 0.9876, 0.3815], ["O", 0.6641, 0.1657, 0.4787], ["N", 0.8641, 0.3413, 0.4402], ["O", 0.9058, 0.027, 0.0461], ["Nb", 0.7981, 0.6051, 0.0096], ["Nb", 0.6572, 0.1563, 0.6505], ["N", 0.6261, 0.0731, 0.0165], ["Nb", 0.7199, 0.2498, 0.3476], ["O", 0.9064, 0.5102, 0.1016], ["N", 0.7455, 0.634, 0.1924], ["Nb", 0.9334, 0.036, 0.2379], ["O", 0.3611, 0.2553, 0.8497], ["O", 0.4199, 0.8204, 0.4036], ["O", 0.4218, 0.6711, 0.0757], ["N", 0.6182, 0.838, 0.1191], ["O", 0.9995, 0.3284, 0.1812], ["O", 0.23, 0.902, 0.1515], ["Nb", 0.4641, 0.6783, 0.4628], ["O", 0.0005, 0.6742, 0.2945], ["Nb", 0.3164, 0.9066, 0.3081], ["Nb", 0.2513, 0.3589, 0.9362], ["O", 0.5669, 0.6104, 0.3665], ["O", 0.6833, 0.3142, 0.6403], ["N", 0.5691, 0.3067, 0.9541], ["N", 0.0228, 0.9894, 0.6398], ["Nb", 0.8973, 0.7068, 0.4421], ["Nb", 0.5513, 0.4694, 0.9753], ["O", 0.9601, 0.8641, 0.1761], ["N", 0.4987, 0.1331, 0.705], ["O", 0.2138, 0.8719, 0.7196], ["Nb", 0.8699, 0.9272, 0.6863], ["O", 0.4016, 0.1098, 0.0224], ["O", 0.627, 0.1576, 0.2484], ["N", 0.074, 0.7431, 0.0221], ["O", 0.4888, 0.5118, 0.8263], ["O", 0.1325, 0.6564, 0.7044], ["Nb", 0.7679, 0.4401, 0.5641], ["O", 0.6938, 0.158, 0.813], ["Nb", 0.2818, 0.582, 0.046], ["Nb", 0.0526, 0.4814, 0.1568], ["O", 0.0772, 0.1915, 0.4505], ["N", 0.6367, 0.6193, 0.9734], ["N", 0.8541, 0.9548, 0.8478], ["Nb", 0.0419, 0.1475, 0.9889], ["N", 0.3691, 0.4432, 0.0157], ["N", 0.6932, 0.5507, 0.68], ["Nb", 0.1009, 0.7741, 0.1811], ["O", 0.2086, 0.7717, 0.3183], ["N", 0.1813, 0.604, 0.1911], ["O", 0.9016, 0.2278, 0.9761], ["O", 0.0641, 0.1023, 0.1679], ["O", 0.5598, 0.731, 0.5817], ["Nb", 0.9612, 0.8856, 0.9647], ["Nb", 0.3046, 0.9868, 0.9982], ["Nb", 0.5305, 0.1705, 0.9049], ["O", 0.1812, 0.4885, 0.5256], ["O", 0.0794, 0.1544, 0.8277], ["N", 0.1124, 0.9799, 0.9581], ["O", 0.8924, 0.4316, 0.6546], ["O", 0.7461, 0.4447, 0.9572], ["N", 0.1391, 0.4633, 0.0147], ["N", 0.4111, 0.8796, 0.9641], ["O", 0.8008, 0.7968, 0.355], ["O", 0.2468, 0.6438, 0.9048], ["N", 0.9063, 0.7855, 0.5924], ["Nb", 0.1206, 0.0385, 0.4906], ["Nb", 0.0864, 0.7921, 0.6274], ["Mg", 0.7892, 0.0942, 0.9351], ["Nb", 0.5285, 0.7701, 0.9918], ["N", 0.8679, 0.1737, 0.2964], ["O", 0.2929, 0.0473, 0.8327], ["O", 0.4437, 0.972, 0.2216], ["O", 0.7611, 0.9734, 0.2211], ["N", 0.0152, 0.8173, 0.8075], ["O", 0.649, 0.399, 0.4098], ["Nb", 0.6054, 0.0173, 0.1641], ["Nb", 0.2873, 0.4597, 0.6369], ["N", 0.9178, 0.6004, 0.8793], ["O", 0.1784, 0.237, 0.0227], ["Nb", 0.7662, 0.7962, 0.1851], ["O", 0.0832, 0.4512, 0.3329], ["Nb", 0.658, 0.5015, 0.267], ["Nb", 0.162, 0.5952, 0.3803], ["O", 0.2156, 0.426, 0.7861], ["O", 0.0682, 0.6754, 0.4926], ["O", 0.7553, 0.0209, 0.6294], ["O", 0.2582, 0.0327, 0.3787]]}, "run_times": ["r²SCAN and HSE06 on the channel's crystal in our DFT code (4 atoms): 11 s on 16 vCPUs (Intel Xeon).", "melt, quench and vibrations of the glass with PET-MAD, 6 runs (104 atoms): 1,866 to 2,511 s each on 4 vCPUs (AMD EPYC).", "r²SCAN relaxation of the glass in our DFT code, 6 runs (104 atoms): 157 to 691 s each on 16 vCPUs (AMD EPYC, Intel Xeon).", "levels of the glass in our DFT code, once with HSE06 and twice with dielectric-dependent PBE0, 6 runs (104 atoms): 271 to 419 s each on 16 vCPUs (AMD EPYC, Intel Xeon).", "melt and quench of the insulator on the channel with PET-MAD, 10 runs (288 atoms): 889 to 1,727 s each on 16 vCPUs (AMD EPYC, Intel Xeon).", "r²SCAN relaxation of the stack in our DFT code, 10 runs (378 atoms): 453 to 1,367 s each on 16 vCPUs (AMD EPYC, Intel Xeon)."]}